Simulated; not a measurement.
{"formula": "CaTe2O5", "space_group": "P2_1/c", "property": "point defect", "of": {"defect": "C on O's site", "site": ["O", "4e", 0.4779, 0.6066, 0.0909]}, "method": {"name": "HSE06 supercell at one k-point, with the atoms held where r²SCAN left them after a search in PBEsol, and corrected for its size", "program": "VASP 6.6.1, with our DFT code for the band gap and the permittivities, and pydefect 0.10.1 for the correction"}, "notes": ["VASP then ran HSE06 on seven of the defect's structures and on the perfect cell, with the atoms held. Those are the states that were stable in r²SCAN or might become so, and the hybrid hasn't tested any other charge. The valence-band top is the perfect cell's highest level, moved by r²SCAN's step from its k-point to the true top, and the gap of 4.7 eV is HSE06's by our DFT code. These values leave out spin–orbit coupling, which hardly changes the ground state's gap.", "The remaining notes are on the crystal's structure and ground state.", "The gap in r²SCAN is typically 20 to 30% too narrow, by our tests."], "caution": "Some of these results are doubtful; see the notes after them.", "structure": {"cell": {"a": 9.469, "b": 5.735, "c": 11.093, "beta": 114.76}, "sites": [["Ca", "4e", 0.0221, 0.2012, 0.1396], ["Te", "4e", 0.2612, 0.6809, 0.2215], ["Te", "4e", 0.3492, 0.143, 0.4901], ["O", "4e", 0.1171, 0.6428, 0.5866], ["O", "4e", 0.1391, 0.511, 0.2855], ["O", "4e", 0.2043, 0.522, 0.8453], ["O", "4e", 0.2253, 0.0883, 0.5977], ["O", "4e", 0.4779, 0.6066, 0.0909]], "relaxed_in": "r²SCAN", "starting_structure": "a measured one from the Crystallography Open Database"}, "values": {"host_band_gap_eV": 4.72, "stable_charges": [4, 2, 1, 0, -1, -2], "further_charges_may_be_stable": true, "transition_levels": [{"charges": "+4/+2", "above_valence_band_eV": 1.84, "below_conduction_band_eV": 2.87}, {"charges": "+2/+1", "above_valence_band_eV": 2.25, "below_conduction_band_eV": 2.47}, {"charges": "+1/0", "above_valence_band_eV": 2.78, "below_conduction_band_eV": 1.94}, {"charges": "0/-1", "above_valence_band_eV": 3.26, "below_conduction_band_eV": 1.45}, {"charges": "-1/-2", "above_valence_band_eV": 3.49, "below_conduction_band_eV": 1.23}]}, "ground_state": {"method": "r²SCAN", "program": "our DFT code", "energy_above_hull_meV_per_atom": 0, "magnetic_order": "none"}, "notes_on_the_results": {"notes": ["Charges from +4 to −2 were calculated, in a supercell of 64 atoms whose images lie 11.1 Å apart. There, at one mean-value k-point, away from Γ, VASP relaxed 27 defect structures with PBEsol, and then, with r²SCAN, the best at each charge that the defect held. A relaxation stops, often at its first step in the second functional, once it is predicted to gain under 4 meV more in the first or 8 meV in the second, and that gain is counted. One that runs out of steps may have up to 50 meV left. The size correction (after Kumagai and Oba) uses a static permittivity of 8.5 to 19.4 by axis. Of three sites it is on the one that is lowest at a charge of −2, by 0.12 and 1.71 eV in PBEsol. Its other charges were started only there, and on another site its levels may differ. Of the five sites that O has, only three were calculated.", "As the Fermi level rises through the gap, the defect's charge goes from +4 to +2, then +1, then 0, then −1, then −2. (+4/+2) lies 1.84 eV above the valence-band top and 2.87 eV below the conduction-band bottom. It takes more than one electron at once (negative U), and there the charge +3 lies 0.40 eV higher. (+2/+1) lies 2.25 eV above the valence-band top and 2.47 eV below the conduction-band bottom. (+1/0) lies 2.78 eV above the valence-band top and 1.94 eV below the conduction-band bottom. (0/−1) lies 3.26 eV above the valence-band top and 1.45 eV below the conduction-band bottom. (−1/−2) lies 3.49 eV above the valence-band top and 1.23 eV below the conduction-band bottom.", "Counting from the valence-band top, the study from r²SCAN's energies, in the same gap, has (+4/+2) at 1.75 eV; (+2/+1) at 2.23 eV; (+1/0) at 2.66 eV; (0/−1) at 3.23 eV; (−1/−2) at 3.40 eV.", "At a charge of −2, it has 1 O at 1.27 Å and 1 Te at 2.03 Å, where O had 2 Te at 1.91 to 2.18 Å (of which 1 Te is now 2.12 Å away), and lies 2.7 Å off the site, and one O atom has moved 1.5 Å away from the defect's site. At a charge of −1, with one unpaired electron and 59% of the atoms' spin on one O and one C, it has 1 O at 1.25 Å and 1 Te at 2.12 Å, where O had 2 Te at 1.91 to 2.18 Å (of which 1 Te is now 2.14 Å away), and lies 2.6 Å off the site, and one O atom has moved 1.5 Å away from the defect's site. At a charge of 0, it has 1 O at 1.23 Å and 1 Te at 2.29 Å, where O had 2 Te at 1.91 to 2.18 Å (of which 1 Te is now 2.20 Å away), and lies 2.6 Å off the site, and one O atom has moved 1.4 Å away from the defect's site. At a charge of +1, with one unpaired electron and 71% of the atoms' spin on one O and one C, it has 1 O at 1.24 Å and 1 Te at 2.16 Å, where O had 2 Te at 1.91 to 2.18 Å (of which 1 Te is now 2.15 Å away), and lies 2.4 Å off the site, and 2 O atoms have moved 1.5 to 1.6 Å off their sites. At a charge of +2, it has 1 O at 1.19 Å and 1 Te at 2.38 Å, where O had 2 Te at 1.91 to 2.18 Å (of which 1 Te is now 2.35 Å away), and lies 2.2 Å off the site, and one O atom has moved 1.2 Å away from the defect's site.", "At a charge of 0, HSE06 leaves a force of 1.3 eV/Å, net of any in the perfect cell, on an atom, so that state might gain up to some tenths of an eV by relaxing.", "No charge more positive than +4 was calculated, though it may reach one, so a level may be missing. At a charge of −2, −1, 0, +1 and +2 it has moved so far that it is really an interstitial beside a vacancy. Only the nearest neighbours are listed, so longer bonds may be left out.", "The charge −1 is stable by only 0.12 eV, which is within this method's error, so it may not be stable at all. HSE06 often makes so wide a gap too narrow, by a few tenths of an eV or, in the widest, by over 2 eV, so levels may lie further from one edge or both than is given, and one just inside the true gap may be missed."], "on_the_method": {"known_error": "Only two deep acceptors' levels were checked, which were 0.06 and 0.13 eV deeper than measured."}}, "run_times": {"this_property": ["Our DFT code, r²SCAN single point (32 atoms, 16 k-points): 23 s on 4 vCPUs (Intel Xeon 6975P-C).", "Our DFT code, HSE06 single point with band energies (32 atoms, 12 k-points, bands at 1 k-point): 3.1 min on 16 vCPUs (AMD EPYC).", "Our DFT code, r²SCAN single point with band energies (32 atoms, 45 k-points, bands at 4 k-points): 37 s on 16 vCPUs (Intel Xeon).", "Our DFT code, r²SCAN DFPT Γ-point phonons, permittivity and Born charges with their ground state (32 atoms, 16 k-points, further k-points of its own for the field's response): 2.4 min on 16 vCPUs (Intel Xeon).", "pydefect, finite-size charge corrections, 35 runs: 2 to 3 s each on 4 vCPUs, summing to 85 s.", "Its runs, timed or not, include those on the perfect crystal, and the semilocal search for the defect's structures."]}}